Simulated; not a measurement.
{"formula": "CuIn4AlSe8", "space_group": "P-42m", "property": "lattice thermal conductivity", "of": {"temperature_K": 600}, "method": {"name": "the phonons' Boltzmann equation with three-phonon, four-phonon and isotope scattering, and wave-like tunnelling between branches, on forces from r²SCAN+rVV10", "program": "The DFT code, phono3py 4.13 and FourPhonon 1.3, with our own scripts for the force constants", "known_error": "In our test of r²SCAN near 300 K on 44 crystals that are bonded in three dimensions, it lay typically 13% above single crystals' measured values and 50% above polycrystals', and one in ten was off by a factor of 2."}, "notes": ["In and Al are ordered here on sites with like surroundings, over which a real sample may mix them at random. The conductivity is the ordered model's. Scattering by disorder is left out, so the disordered alloy's may be several times lower, above all where it mixes unlike masses.", "The conductivity is a mean over directions, for the perfect lattice as it is at 0 K, whether or not that survives to this temperature.", "The force constants were fitted to the forces in 100 randomly displaced supercells, with Born charges found by perturbation theory with r²SCAN.", "The strongest bonds set the cubic forces' share, which says little of a loosely held atom.", "The carriers' medians are weighted by the heat that each mode carries, and that of the free path needn't be the product of the other two. These medians follow whichever modes still carry the heat, so more scattering can raise them.", "Branches are counted from the lowest at each wavevector.", "The phonons' mesh has 605 wavevectors, and a listed mode's share of the heat is that of all its equivalent wavevectors together. The modes nearest Γ also stand for the longer waves that the mesh misses, so their shares, and those of the lowest frequencies, depend on the mesh. The four-phonon rates are sampled at random, so the lifetime and share of a mode that is scattered mostly that way can be far off.", "Tunnelling between branches is in the conductivity, and is left out of the shares of the heat and of the medians.", "An element's sites are numbered in the order in which the structure lists them.", "Wavevectors q are in the reciprocal axes of the conventional cell.", "The remaining notes are on the crystal's structure and ground state.", "r²SCAN+rVV10 puts Cu's and Ag's filled d levels too high, so such a compound's gap is typically 0.6 to 1.1 eV too narrow, and can close."], "values": {"conductivity_W_per_m_K": 1.4, "conductivity_by_axis_W_per_m_K": {"a": 1.4, "b": 1.4, "c": 1.2}, "isotopically_pure_conductivity_W_per_m_K": 1.4, "conductivity_in_100_nm_grains_W_per_m_K": 0.99, "conductivity_by_axis_within_one_100_nm_grain_W_per_m_K": {"a": 1.1, "b": 1.1, "c": 0.81}, "frequency_below_which_heat_is_carried_in_100_nm_grains_cm-1": {"50%": 34, "90%": 66}, "percent_of_heat_by_the_lowest_three_branches_in_100_nm_grains": 64, "lattice_thermal_diffusivity_mm2_per_s": 0.89, "isochoric_heat_capacity_MJ_per_m3_K": 1.52, "heat_carriers": {"median_free_path_nm": 31, "median_speed_km_per_s": 1.7, "median_lifetime_ps": 18, "percent_of_heat_capacity_that_carries_half_the_heat": 0.65}, "frequency_below_which_heat_is_carried_cm-1": {"50%": 28, "90%": 61}, "percent_of_heat_by_frequency_cm-1": {"0 to 20": 34, "20 to 30": 23, "30 to 40": 17, "40 to 50": 8, "50 to 60": 8, "60 to 70": 5, "70 to 80": 2, "over 80": 3}, "percent_of_heat_by_branch": {"1": 29, "2": 25, "3": 20, "4": 4, "5": 4, "6": 2, "7 to 42": 16}, "modes_that_carry_the_most_heat": [{"branch": 3, "at": "q = (1/11, 0, 0)", "equivalent_wavevectors": 4, "frequency_cm-1": 17, "speed_km_per_s": 3.1, "lifetime_ps": 50, "percent_of_heat": 5.0}, {"branch": 1, "at": "q = (1/11, 0, 0)", "equivalent_wavevectors": 4, "frequency_cm-1": 12, "speed_km_per_s": 2.1, "lifetime_ps": 82, "percent_of_heat": 4.0}, {"branch": 3, "at": "q = (1/11, 0, 1/5)", "equivalent_wavevectors": 8, "frequency_cm-1": 28, "speed_km_per_s": 3.2, "lifetime_ps": 19, "percent_of_heat": 4.0}, {"branch": 2, "at": "q = (1/11, 0, 0)", "equivalent_wavevectors": 4, "frequency_cm-1": 12, "speed_km_per_s": 2.2, "lifetime_ps": 72, "percent_of_heat": 3.8}, {"branch": 1, "at": "q = (1/11, 0, 1/5)", "equivalent_wavevectors": 8, "frequency_cm-1": 11, "speed_km_per_s": 1.4, "lifetime_ps": 81, "percent_of_heat": 3.2}, {"branch": 3, "at": "q = (0, 0, 1/5)", "equivalent_wavevectors": 2, "frequency_cm-1": 19, "speed_km_per_s": 3.1, "lifetime_ps": 46, "percent_of_heat": 2.7}, {"branch": 2, "at": "q = (1/11, 0, 1/5)", "equivalent_wavevectors": 8, "frequency_cm-1": 19, "speed_km_per_s": 2.3, "lifetime_ps": 26, "percent_of_heat": 2.6}, {"branch": 2, "at": "q = (1/11, 1/11, 1/5)", "equivalent_wavevectors": 8, "frequency_cm-1": 16, "speed_km_per_s": 1.7, "lifetime_ps": 42, "percent_of_heat": 2.0}], "heat_capacity_weighted_anharmonic_linewidth_percent_of_frequency": 4.0, "that_linewidth_without_four_phonon_scattering_percent": 2.2, "cubic_forces_at_classical_thermal_displacements_percent_of_harmonic": 28, "four_phonon_percent_of_heat_carrying_phonons_scattering": 29, "tunnelling_percent_of_conductivity": 11}, "structure": {"cell": {"a": 5.789, "c": 11.211}, "sites": [["Cu", "1a", 0, 0, 0], ["In", "4m", 0, 0.5, 0.2447], ["Al", "1b", 0.5, 0.5, 0.5], ["Se", "4n", 0.2436, 0.2436, 0.3952], ["Se", "4n", 0.2562, 0.2562, 0.8927]], "relaxed_in": "r²SCAN+rVV10", "starting_structure": "a calculated one, made by putting other elements into a structure from the Materials Project or the Crystallography Open Database and relaxing it with the learned potential PET-OMat"}, "ground_state": {"method": "r²SCAN+rVV10", "program": "dft", "energy_above_hull_meV_per_atom": 8, "magnetic_order": "none"}, "notes_on_the_results": {"notes": ["The conductivity would be 46% higher without four-phonon scattering, and 1% lower in the relaxation-time approximation.", "Our own correction for the longest sound waves, which phono3py's mesh samples poorly, gives 13% of the conductivity.", "The grains' walls are taken to scatter every phonon. The conductivity in grains includes 0.16 W/(m K) of tunnelling, which was calculated again with the walls' scattering added to the modes' widths. The values by axis within one grain include tunnelling.", "Tunnelling isn't calculated again for the mean values without four-phonon scattering and with one isotope of each element, but is held at 0.15 W/(m K).", "By the fitted force constants, the lowest optical mode at Γ is 41 cm⁻¹, moving the atoms mostly perpendicular to c, with 43% of its kinetic energy on Se (29% on Se2 and 14% on Se1), 39% on In and 17% on Cu; and the lowest mode of the waves that double the cell, at Z, is 27 cm⁻¹, moving the atoms mostly perpendicular to c, with 50% of its kinetic energy on In and 46% on Se (35% on Se1 and 11% on Se2). Under 40 cm⁻¹ the fit can be off by tens of cm⁻¹, and can hide a weak instability. A mode can be low because its atoms are heavy, so these shares needn't show which atom is held most loosely.", "A separate calculation of its harmonic spectrum, by frozen waves, found no imaginary mode at its own wavevectors."]}, "run_times": {"this_property": ["Drawing of randomly displaced supercells: 1 s on 4 vCPUs (AMD EPYC).", "r²SCAN+rVV10 single point, 104 runs: from 12 s (56 atoms, 4 k-points) to 46 s (70 atoms, 8 k-points) on 16 vCPUs (AMD EPYC), summing to 41 min.", "r²SCAN DFPT permittivity and Born charges with their ground state (14 atoms, 100 k-points, 405-point k-mesh for the density and further k-points of its own for the field's response): 2.6 min on 16 vCPUs (AMD EPYC).", "phono3py and FourPhonon, phonon Boltzmann transport with three-phonon scattering and randomly sampled four-phonon processes, after a fit of force constants to given forces (14 atoms, 605 three-phonon q-points): 3.2 min on 16 vCPUs (AMD EPYC).", "Together these used 12 vCPU-hours."]}}